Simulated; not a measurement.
{"property": "hyperfine couplings of a paramagnetic defect, as ESR and ENDOR would see them", "host": "crystalline InGaZnO₄, with Ga and Zn ordered in rows", "formula": "InGaZnO4", "defect": "Al on a site of Zn next to an interstitial O", "symbol": "Al_Zn–O_i", "charge": 0, "spin_S": "1/2", "method": "Every coupling is calculated by DFT, and not measured, in the plane-wave PAW program VASP 6.6.1 (a patched build), with the tensors as in Szász, Hornos, Marsman and Gali (Phys. Rev. B 88, 075202). Each is under its method's name: the screened hybrid HSE06; DD-PBE0, an unscreened hybrid with a share of 1/ε∞ = 0.247 of exact exchange (with ε∞ from r²SCAN in our DFT code); the meta-GGA r²SCAN; or the GGA PBEsol. With less exact exchange a trapped carrier tends to spread further. The cell has 168 sites, on r²SCAN's lattice from our DFT code, with the Γ point alone, a cutoff of 405 eV and the PAW files Al_GW, Ga_d_GW, In_d, O and Zn_GW. The starting structure and the spin came from an earlier search over sites, shapes and spins, in r²SCAN and HSE06 in our DFT code. HSE06 relaxed it at that spin, aiming at forces under 0.05 eV/Å. Each method was then made self-consistent at that one structure and spin, from HSE06's orbitals. The contact term includes VASP's perturbative term for the core's polarisation at O, which VASP finds with a GGA's potential in every method. It leaves out the frozen core's polarisation at Al, Ga, In and Zn. The calculation is scalar-relativistic, with no spin–orbit coupling, and so has no g shift and no orbital term. It has no vibrations either. Nuclear spins, moments and abundances are from EasySpin's table, after Stone (IAEA INDC(NDS)-0658 and 0650). For Zn the quadrupole moment is from Stone's later table (INDC(NDS)-0833).", "lab_check": "For nuclei other than transition-metal guests' own, the method passed its check against 73 measured couplings of 45 centres: HSE06's median error in a coupling's size was 7%, with 65 within 30%. DD-PBE0's was 7%, r²SCAN's 10% and PBEsol's 19%. HSE06's median error in 16 measured quadrupole couplings' sizes was 8%, and 58 of 71 centres had the point group of their source's model. Signs weren't checked, and many of the measured values were read from abstracts or from others' tables. Another 8 measured centres have no finished calculation.", "known_error": "In tests in HSE06 on a few centres, the largest coupling of the atom with the most spin changed by up to 7% in a cell twice as large (5 centres, in SiC, AlN, Si₃N₄ and HfO₂), by up to 3% with a higher cutoff and finer grids (9 centres), and by under 1% when relaxed further (10). In the first two of those tests, weaker couplings changed by up to 11% and 6%. All of those were at the Γ point. For five more centres in smaller cells of InGaZnO₄, In₂O₃ and ZnO, three of them at a mean-value point, the higher cutoff and finer grids changed none by over 4%. In narrower gaps the spin reaches further, and the errors are larger: for Se⁺ in Si, in PBEsol, 512 sites on a mesh changed the nearest Si's coupling by about 20%, and a weaker one by over a factor of two. Each PAW file was tested on a few small radicals or free ions, against all-electron X2C in PySCF in the same functional, with the coupling's operator by our own code. Each isotope below has VASP's error in a for the worst test with s-like spin, and for the worst with pure p or d spin, whose a comes from polarisation alone, where there was such a test. Those errors are percentages of the all-electron HSE06 value, and a positive one lies on the side away from zero. With p or d spin, much of r²SCAN's and PBEsol's difference from HSE06 in a is this error in the core's treatment, so b and the atoms' spins compare the functionals more fairly. The field gradients weren't tested in that way. Quadrupole couplings of B, Zn, Ga, Ge and In may be somewhat off. Searching 61 defects again, with three times the random moves, found a lower state at 7 of their 183 stable charges (4%).", "definitions": "Couplings are for H = S·A·I, with the state's whole spin S, and include the sign of the isotope's magnetic moment. The isotropic part a is the contact term. The axial part b is half of the dipolar principal value of largest size, so an axial tensor has a + 2b along its axis and a − b across it. At g = 2, 28.0 MHz splits a line by 1 mT. Vzz is the electric field gradient's principal value of largest size, and η is |Vxx − Vyy|/|Vzz|. In the methods other than HSE06, b and Vzz are from the principal values whose axes lie nearest to HSE06's. An atom's spin is the net spin, in electrons, of all the space that is nearer to it than to any other atom, so a vacancy's is shared among its neighbours. The parts by angular momentum are those within its PAW sphere, which misses much of a diffuse orbital and can take in some of a neighbour's. Places are in Å from the defect's middle. They and the axes are in the Cartesian frame of the primitive cell below. A small v is a vacancy.", "notes": ["In the search this charge was never the lowest, at any Fermi level in the gap, so it would be seen only out of equilibrium, as after light or irradiation.", "The quadrupole coupling of Al may be somewhat too small, through its PAW file."], "structure_in_HSE06": {"in_words": "One Al lies on a 5-fold site of Zn, with 6 O at 1.79 to 2.29 Å. One O lies between the sites, with 1 Al at 1.79 Å, 1 Ga at 1.82 Å and 1 O at 2.05 Å. One O lies between the sites, with 1 Al at 1.82 Å, 1 Ga at 1.82 Å, 1 O at 2.05 Å and 1 Zn at 2.24 Å. A 4-fold site of O is empty, 2.07 Å from the Al, 1.35 Å from the O and 1.04 Å from the O. A host's atom between the sites, with an empty site beside it, has sometimes just swung aside, with its bonds whole.", "atoms_as_element_x_y_z_spin": ["Al 1.04 0.67 -0.24 -0.01", "O 0.43 -1.00 -0.01 0.52", "O -0.72 0.68 0.21 0.43", "Ga -2.48 0.79 -0.23 0.00", "Ga -0.62 -2.47 -0.20 -0.01", "O 1.15 2.49 0.01 0.00", "O 2.70 -0.07 0.02 0.01", "O 0.96 0.66 -2.10 0.00", "Zn -0.67 -0.25 2.25 0.00", "O 1.13 0.73 2.05 0.00", "Zn 2.53 -2.12 -0.19 0.01", "O 0.97 -3.43 0.06 0.02", "O -2.46 0.63 2.09 0.00", "O -0.77 -2.24 1.97 0.00", "O -2.50 2.64 0.03 0.02", "O -0.74 -2.29 -2.12 0.00", "Zn -0.65 3.41 -0.21 0.00", "O -2.37 0.63 -2.13 0.00"]}, "spin_on_all_atoms_by_element": {"HSE06": {"Al": -0.01, "Ga": 0.0, "In": 0.0, "O": 1.0, "Zn": 0.01}, "DD-PBE0": {"Al": -0.01, "Ga": 0.0, "In": 0.0, "O": 1.0, "Zn": 0.01}, "r²SCAN": {"Al": -0.01, "Ga": 0.0, "In": 0.0, "O": 1.0, "Zn": 0.01}, "PBEsol": {"Al": -0.01, "Ga": 0.01, "In": 0.0, "O": 0.98, "Zn": 0.02}}, "isotopes": {"¹⁷O": {"I": "5/2", "γ/2π_MHz/T": -5.774, "Q_barn": -0.0256, "natural_abundance_percent": 0.038, "tests_on_radicals": {"with s-like spin": {"all_electron_a_in_HSE06_MHz": -275, "VASP's_error_percent": {"HSE06": 3, "r²SCAN": 15, "PBEsol": 6}}, "with pure p spin": {"all_electron_a_in_HSE06_MHz": -58.8, "VASP's_error_percent": {"HSE06": 5, "r²SCAN": 69, "PBEsol": 19}}, "VASP's_error_in_b_in_HSE06_percent": 2}}, "²⁷Al": {"I": "5/2", "γ/2π_MHz/T": 11.103, "Q_barn": 0.1466, "natural_abundance_percent": 100.0, "tests_on_radicals": {"with s-like spin": {"all_electron_a_in_HSE06_MHz": 640, "VASP's_error_percent": {"HSE06": -1, "r²SCAN": -5, "PBEsol": 0}}, "with pure p spin": {"all_electron_a_in_HSE06_MHz": -118, "VASP's_error_percent": {"HSE06": 4, "r²SCAN": 11, "PBEsol": -4}}, "VASP's_error_in_b_in_HSE06_percent": 0}}, "⁶⁹Ga": {"I": "3/2", "γ/2π_MHz/T": 10.248, "Q_barn": 0.171, "natural_abundance_percent": 60.108, "tests_on_radicals": {"with s-like spin": {"all_electron_a_in_HSE06_MHz": 1783, "VASP's_error_percent": {"HSE06": -1, "r²SCAN": -3, "PBEsol": 0}}, "with pure p spin": {"all_electron_a_in_HSE06_MHz": -310, "VASP's_error_percent": {"HSE06": 22, "r²SCAN": 31, "PBEsol": 5}}, "VASP's_error_in_b_in_HSE06_percent": -2}}, "⁶⁷Zn": {"I": "5/2", "γ/2π_MHz/T": 2.669, "Q_barn": 0.122, "natural_abundance_percent": 4.1, "tests_on_radicals": {"with s-like spin": {"all_electron_a_in_HSE06_MHz": 577, "VASP's_error_percent": {"HSE06": -2, "r²SCAN": -1, "PBEsol": 0}}, "VASP's_error_in_b_in_HSE06_percent": 3}}, "¹¹⁵In": {"I": "9/2", "γ/2π_MHz/T": 9.386, "Q_barn": 0.77, "natural_abundance_percent": 95.71, "tests_on_radicals": {"with s-like spin": {"all_electron_a_in_HSE06_MHz": 3007, "VASP's_error_percent": {"HSE06": -3, "r²SCAN": 0, "PBEsol": 1}}, "with pure p spin": {"all_electron_a_in_HSE06_MHz": -489, "VASP's_error_percent": {"HSE06": -3, "r²SCAN": 2, "PBEsol": -2}}, "VASP's_error_in_b_in_HSE06_percent": 0}}}, "about_the_shells": "No symmetry was imposed on the runs. The approximate point group has those of the crystal's operations that keep the nearby atoms within 0.07 Å (0.2 Å in a flexible network, if its bonds match), and the main spins and their couplings within 15%, in HSE06 or on a mesh if one was run. Spins and tensors are averaged over it, since the supercell and its k-point often have less symmetry than the defect. Where they split like nuclei by more than that, the group found is too low. A shell is the nuclei of one element that lie about as far from the defect's middle and whose principal values match within about 5% of the largest, by symmetry or by chance. Its values are their mean, and its place, neighbours and axis are those of one of them. Only the defect's own atoms, those with the most spin and the most strongly coupled are given, and none that lies nearly as close to the defect's image in the next cell. The values are for one frozen structure, whose spin can be gathered on fewer atoms than ESR finds. A real centre that hops or tunnels between like distortions shows their average, and one on another of the host's sites may differ.", "approximate_point_group": "C1", "shells": [{"nucleus": "¹⁷O", "count": 1, "role": "the defect's own and the one with the most spin in HSE06", "place_Å": "0.43 -1.00 -0.01", "neighbours": "1 Al at 1.79 Å, 1 Ga at 1.82 Å and 1 O at 2.05 Å", "spin_on_each_atom": {"HSE06": 0.524, "DD-PBE0": 0.524, "r²SCAN": 0.506, "PBEsol": 0.473}, "spin_in_its_sphere_in_HSE06": {"s": 0.011, "p": 0.453}, "isotropic_a_MHz": {"HSE06": -62.6, "DD-PBE0": -61.5, "r²SCAN": -89.9, "PBEsol": -43.4}, "core's_part_of_a_in_HSE06_MHz": 74.3, "axial_b_MHz": {"HSE06": -87.1, "DD-PBE0": -87.2, "r²SCAN": -84.5, "PBEsol": -76.8}, "principal_values_in_HSE06_MHz": [-237, 25.1, 24.0], "axis_of_b_in_HSE06": "0.73 -0.67 -0.11", "quadrupole_coupling_eQVzz/h_MHz": {"HSE06": -8.41, "DD-PBE0": -8.42, "r²SCAN": -7.99, "PBEsol": -7.24}, "η_in_HSE06": 0.88}, {"nucleus": "¹⁷O", "count": 1, "role": "the defect's own", "place_Å": "-0.72 0.68 0.21", "from_the_nearest_atom_with_the_most_spin_Å": 2.05, "neighbours": "1 Al at 1.82 Å, 1 Ga at 1.82 Å, 1 O at 2.05 Å and 1 Zn at 2.24 Å", "spin_on_each_atom": {"HSE06": 0.427, "DD-PBE0": 0.427, "r²SCAN": 0.42, "PBEsol": 0.41}, "spin_in_its_sphere_in_HSE06": {"s": 0.013, "p": 0.369}, "isotropic_a_MHz": {"HSE06": -83.2, "DD-PBE0": -82.5, "r²SCAN": -101, "PBEsol": -61.8}, "core's_part_of_a_in_HSE06_MHz": 60.7, "axial_b_MHz": {"HSE06": -71.0, "DD-PBE0": -71.0, "r²SCAN": -69.5, "PBEsol": -65.5}, "principal_values_in_HSE06_MHz": [-225, -12.5, -11.9], "axis_of_b_in_HSE06": "-0.32 0.93 0.15", "quadrupole_coupling_eQVzz/h_MHz": {"HSE06": -5.46, "DD-PBE0": -5.45, "r²SCAN": -5.2, "PBEsol": -4.92}, "η_in_HSE06": 0.98}, {"nucleus": "²⁷Al", "count": 1, "role": "the defect's own", "place_Å": "1.04 0.67 -0.24", "from_the_nearest_atom_with_the_most_spin_Å": 1.79, "neighbours": "5 O at 1.79 to 1.87 Å", "spin_on_each_atom": {"HSE06": -0.009, "DD-PBE0": -0.009, "r²SCAN": -0.008, "PBEsol": -0.005}, "spin_in_its_sphere_in_HSE06": {"s": -0.003, "p": -0.005, "d": -0.001}, "isotropic_a_MHz": {"HSE06": -29.1, "DD-PBE0": -29.1, "r²SCAN": -25.4, "PBEsol": -21.9}, "axial_b_MHz": {"HSE06": -0.88, "DD-PBE0": -0.88, "r²SCAN": -0.87, "PBEsol": -1.07}, "principal_values_in_HSE06_MHz": [-30.9, -29.0, -27.4], "quadrupole_coupling_eQVzz/h_MHz": {"HSE06": 9.79, "DD-PBE0": 9.79, "r²SCAN": 9.41, "PBEsol": 9.4}, "η_in_HSE06": 0.29}, {"nucleus": "⁶⁹Ga", "count": 1, "place_Å": "-0.62 -2.47 -0.20", "from_the_nearest_atom_with_the_most_spin_Å": 1.82, "neighbours": "5 O at 1.82 to 2.18 Å", "spin_on_each_atom": {"HSE06": -0.006, "DD-PBE0": -0.006, "r²SCAN": -0.006, "PBEsol": -0.003}, "spin_in_its_sphere_in_HSE06": {"s": -0.004, "p": -0.006, "d": 0.002}, "isotropic_a_MHz": {"HSE06": -67.4, "DD-PBE0": -66.9, "r²SCAN": -69.4, "PBEsol": -59.8}, "axial_b_MHz": {"HSE06": 1.25, "DD-PBE0": 1.25, "r²SCAN": 1.31, "PBEsol": 1.4}, "principal_values_in_HSE06_MHz": [-69.4, -67.8, -64.9], "axis_of_b_in_HSE06": "0.99 -0.01 -0.12", "quadrupole_coupling_eQVzz/h_MHz": {"HSE06": -38.2, "DD-PBE0": -38.2, "r²SCAN": -36.8, "PBEsol": -36.1}, "η_in_HSE06": 0.43}, {"nucleus": "⁶⁹Ga", "count": 1, "place_Å": "-2.48 0.79 -0.23", "from_the_nearest_atom_with_the_most_spin_Å": 3.43, "neighbours": "4 O at 1.82 to 1.91 Å", "spin_on_each_atom": {"HSE06": -0.001, "DD-PBE0": -0.001, "r²SCAN": -0.001, "PBEsol": 0.002}, "spin_in_its_sphere_in_HSE06": {"s": -0.002, "p": -0.002, "d": 0.005}, "isotropic_a_MHz": {"HSE06": -41.0, "DD-PBE0": -40.6, "r²SCAN": -43.5, "PBEsol": -31.9}, "axial_b_MHz": {"HSE06": 3.3, "DD-PBE0": 3.31, "r²SCAN": 3.37, "PBEsol": 3.64}, "principal_values_in_HSE06_MHz": [-44.6, -44.1, -34.4], "axis_of_b_in_HSE06": "0.83 0.45 0.31", "quadrupole_coupling_eQVzz/h_MHz": {"HSE06": -31.9, "DD-PBE0": -31.9, "r²SCAN": -30.6, "PBEsol": -29.9}, "η_in_HSE06": 0.18}, {"nucleus": "¹⁷O", "count": 1, "place_Å": "0.97 -3.43 0.06", "from_the_nearest_atom_with_the_most_spin_Å": 2.49, "neighbours": "2 Ga at 1.83 to 1.88 Å and 2 Zn at 2.05 to 2.25 Å", "spin_on_each_atom": {"HSE06": 0.025, "DD-PBE0": 0.025, "r²SCAN": 0.029, "PBEsol": 0.033}, "spin_in_its_sphere_in_HSE06": {"s": 0.002, "p": 0.021}, "isotropic_a_MHz": {"HSE06": -18.8, "DD-PBE0": -18.9, "r²SCAN": -21.1, "PBEsol": -20.8}, "core's_part_of_a_in_HSE06_MHz": 3.28, "axial_b_MHz": {"HSE06": -4.46, "DD-PBE0": -4.44, "r²SCAN": -5.1, "PBEsol": -5.46}, "principal_values_in_HSE06_MHz": [-27.8, -14.4, -14.4], "axis_of_b_in_HSE06": "0.05 0.98 -0.19", "quadrupole_coupling_eQVzz/h_MHz": {"HSE06": 4.13, "DD-PBE0": 4.12, "r²SCAN": 4.02, "PBEsol": 3.99}, "η_in_HSE06": 0.13}, {"nucleus": "⁶⁷Zn", "count": 1, "place_Å": "2.53 -2.12 -0.19", "from_the_nearest_atom_with_the_most_spin_Å": 2.38, "neighbours": "5 O at 2.00 to 2.22 Å", "spin_on_each_atom": {"HSE06": 0.011, "DD-PBE0": 0.011, "r²SCAN": 0.015, "PBEsol": 0.02}, "spin_in_its_sphere_in_HSE06": {"s": -0.002, "d": 0.01}, "isotropic_a_MHz": {"HSE06": -7.85, "DD-PBE0": -7.83, "r²SCAN": -8.16, "PBEsol": -4.25}, "axial_b_MHz": {"HSE06": 1.5, "DD-PBE0": 1.51, "r²SCAN": 1.95, "PBEsol": 2.28}, "principal_values_in_HSE06_MHz": [-10.1, -8.63, -4.85], "axis_of_b_in_HSE06": "0.88 -0.47 -0.05", "quadrupole_coupling_eQVzz/h_MHz": {"HSE06": -7.78, "DD-PBE0": -7.81, "r²SCAN": -8.43, "PBEsol": -8.92}, "η_in_HSE06": 0.8}, {"nucleus": "¹¹⁵In", "count": 1, "place_Å": "-0.69 -0.33 -3.19", "from_the_nearest_atom_with_the_most_spin_Å": 3.44, "neighbours": "6 O at 2.16 to 2.23 Å", "spin_on_each_atom": {"HSE06": 0.0, "DD-PBE0": 0.0, "r²SCAN": 0.0, "PBEsol": 0.0}, "isotropic_a_MHz": {"HSE06": 2.75, "DD-PBE0": 2.78, "r²SCAN": 2.72, "PBEsol": 2.29}, "axial_b_MHz": {"HSE06": 0.36, "DD-PBE0": 0.36, "r²SCAN": 0.37, "PBEsol": 0.32}, "principal_values_in_HSE06_MHz": [3.46, 2.45, 2.33], "axis_of_b_in_HSE06": "0.21 0.00 0.98", "quadrupole_coupling_eQVzz/h_MHz": {"HSE06": 138, "DD-PBE0": 138, "r²SCAN": 131, "PBEsol": 133}, "η_in_HSE06": 0.44}], "agreement_between_methods": {"about": "Each is against HSE06. The overlap is 1 − Σ|s − s′|/Σ(|s| + |s′|) over all atoms, and is 1 where their spins are the same. The counts and the mean are over the shells above that have a principal value of 5 MHz or more in HSE06, and the mean is of the changes' sizes, in the principal value whose axis lies nearest to that of HSE06's largest. DD-PBE0 has nearly HSE06's share of exact exchange in this host, so their agreement is little test.", "DD-PBE0": {"overlap_of_the_atoms'_spins": 1.0, "shells_with_the_same_sign_of_a": "7 of 7", "same_strongest_shell": true, "mean_change_in_the_largest_principal_value_percent": 0}, "r²SCAN": {"overlap_of_the_atoms'_spins": 0.98, "shells_with_the_same_sign_of_a": "7 of 7", "same_strongest_shell": true, "mean_change_in_the_largest_principal_value_percent": 9}, "PBEsol": {"overlap_of_the_atoms'_spins": 0.94, "shells_with_the_same_sign_of_a": "7 of 7", "same_strongest_shell": true, "mean_change_in_the_largest_principal_value_percent": 17}}, "host_crystal": {"space_group": "P2/m", "primitive_cell_Å": ["6.6346 0.0248 0.0275", "-1.6479 2.8543 0.0000", "1.6985 0.9806 8.6074"], "supercell_matrix": [[-2, -3, 1], [0, 3, -1], [-1, -3, -1]], "nearest_image_Å": 13.2}, "run_times": ["a rough start in PBEsol or PBEsol+U, an HSE06 relaxation, and the couplings in HSE06 and then in the three other methods, in VASP (169 atoms): 7,080 s on 32 vCPUs (Intel Xeon)."]}